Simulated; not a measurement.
{"formula": "Mn2GaC", "space_group": "R-3m", "property": "orbital make-up of the electronic states", "method": {"name": "r²SCAN, with Löwdin's projections of the states", "program": "our DFT code", "known_error": "In our tests on 61 crystals, our DFT code and VASP agreed within 0.05 eV on a centre and 1 point on a share nine times in ten, but another choice of orbitals often changes a share by 10 to 60% of itself, and typically moves a centre by 0.1 eV, or by 0.3 for an early metal's d and 0.7 for a metal's p."}, "notes": ["Our DFT code projects the states on free atoms' orbitals, made orthogonal by Löwdin's method, and our own script averages over energy, so counts and shares are approximate.", "A shell's centre is the mean energy of the middle 80% of its filled states, over all its element's atoms, and its marks are the means around their 10% and 90% points. Its count includes its share of the bonds, so a formally empty shell has one too.", "Energies are from the Fermi level, and states are counted down to −12 eV, or −17 for Ga 4s, Ga 4p and C 2p. A shell may have gaps between its marks, so its centre is a mean and needn't be a level. Weight in a distant band can pull a mark far out, and the centre too.", "Densities of states are of both spins, and are converged to about 5%, except beside narrow peaks and in dips. Those at the Fermi level are averaged over about 0.1 eV, so beside a steep edge they take in its tail.", "The rest of the states lies in shells that aren't named, such as most elements' outer s, or in no orbital, as between the atoms. Most metals' empty p shells aren't projected on, so their neighbours' counts and shares take in part of that weight.", "The remaining notes are on the crystal's structure and ground state.", "r²SCAN can give a metal moments that are too large, or that the real one lacks, and can choose the wrong order."], "caution": "The crystal's structure or ground state is in some doubt; see the notes after the results.", "values": {"filled_shells": {"Mn 3d": {"electrons_per_atom": 5.6, "centre_eV": -2.83, "lower_mark_eV": -5.6, "upper_mark_eV": -0.9}, "Ga 4s": {"electrons_per_atom": 1.2, "centre_eV": -6.82, "lower_mark_eV": -10.1, "upper_mark_eV": -3.0}, "Ga 4p": {"electrons_per_atom": 2.3, "centre_eV": -3.9, "lower_mark_eV": null, "upper_mark_eV": -1.0}, "C 2p": {"electrons_per_atom": 3.4, "centre_eV": -5.32, "lower_mark_eV": -7.1, "upper_mark_eV": -3.0}}, "states_at_the_fermi_level_per_eV_per_atom": 0.27, "mean_states_per_eV_per_atom_in_ranges_from_the_fermi_level": {"−1.5 to 0 eV": 0.53, "−0.3 to 0 eV": 0.39, "0 to 0.3 eV": 0.19, "0 to 1.5 eV": 0.56}, "shares_at_the_fermi_level_percent": {"Mn 3d": 83, "Ga 4p": 9, "C 2p": 2, "Ga 4s": 1, "the rest": 5}, "states_at_the_fermi_level_per_eV_per_atom_of_its_element": {"Mn 3d": 0.45, "Ga 4s": 0.007, "Ga 4p": 0.093, "C 2p": 0.027}}, "structure": {"cell": {"a": 2.871, "c": 19.019}, "sites": [["Mn", "6c", 0, 0, 0.2232], ["Ga", "3a", 0, 0, 0], ["C", "3b", 0, 0, 0.5]], "relaxed_in": "r²SCAN", "starting_structure": "a calculated one from the Alexandria database"}, "ground_state": {"method": "r²SCAN", "program": "our DFT code", "energy_above_hull_meV_per_atom": 28, "magnetic_order": "antiferromagnetic"}, "notes_on_the_results": {"notes": ["Part of Ga 4p lies far down, among the s bands, which pull its lower mark down to −8.7 eV, so that isn't given as a value.", "Within 1.5 eV of the Fermi level the density of states, per eV and atom and averaged over about 0.1 eV, is highest (1.00) at the lower end of that range. Within 1.5 eV of the Fermi level it is lowest (0.17) at +0.15 eV.", "The remaining notes are on the crystal's structure and ground state.", "The crystal lies 28 meV per atom above another structure of this formula, one built by analogy with a form of Cr₂GaC, in space group P6_3/mmc."]}, "run_times": {"this_property": ["Our DFT code, r²SCAN single point with density of states (8 atoms, 14×14×14 k-mesh, 26×26×26 k-mesh for the density of states, spin-polarised): 36 s on 16 vCPUs (AMD EPYC)."]}}